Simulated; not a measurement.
{"formula": "WSe2", "space_group": "P6_3/mmc", "property": "a dopant's or impurity's charge states, levels and formation energy", "of": {"defect": "As on Se's site"}, "series": ["Guests on Se's site in WSe2 (P6_3/mmc)", "As on Se's site in different crystals"], "results": {"r²SCAN+rVV10": {"method": {"name": "r²SCAN+rVV10 supercell at one k-point, searched from several starting structures in PBEsol, corrected for its size, and set against HSE06's band edges, with the energies of the states that are stable or nearly so from a larger supercell of 114 atoms at four k-points", "program": "VASP 6.6.1 for the supercells and the alignment of the band edges, and our DFT code for the host's permittivities, gap in HSE06 and competing phases, with our own scripts for the search, the relaxations and the size correction", "known_error": "As it's run here, 23 levels of single acceptors were 0.20 eV from measured ones on average, or 48% of their mean depth, and mostly too deep. It gave no value for 1 more, which may be the harder ones. The tests of the method as it's run here weren't blind: the calculation, and our rules for which values count, were refined after results on those cases had been seen, though nothing was fitted to them. With earlier builds and no larger supercell, a blind test missed our pass mark on 15 acceptors, whose depths were 0.20 eV from measured ones on average (75% of the mean depth), and mostly too large. Formation energies were checked only for 8 interstitial 3d metals in Si, and were 0.43 eV (16%) from measured ones on average, and mostly too low.", "formation_energies": "They are VASP's, all raised by 0.01 eV, which is our DFT code's difference from it on single points at a charge of −1, each with its own elements. That is because VASP's PAW files here are lighter."}, "values": {"host_band_gap_in_HSE06_eV": 1.5, "stable_charges": [0, -1], "transition_levels": [{"charges": "0/-1", "rests_on": "a hydrogen-like model with r²SCAN's band mass", "above_valence_band_eV": 0.09, "below_conduction_band_eV": 1.41, "kind": "shallow acceptor"}], "formation_energy_with_fermi_level_at_valence_band_top_eV": {"0": 0.93, "-1": 1.02}, "formation_energy_with_fermi_level_in_mid_gap_eV": 0.27, "growth_for_these_energies": {"favours_the_defect": "most", "chemical_potentials_from_elements_at_0_K_eV": {"As": 0.0, "Se": -0.78}, "in_equilibrium_with": ["elemental As", "solid W₂As₃ from the Materials Project"]}}, "bader_charges": {"method": "Bader's partition of r²SCAN+rVV10's density in our DFT code, on VASP's structures and spins, in units of e. They are usually much smaller than formal charges.", "by_the_cell's_charge": {"−1": {"guest": -0.47, "atom_that_it_replaces": -0.59, "nearest_neighbours": [{"element": "W", "count": 3, "mean_charge": 1.09, "in_the_perfect_crystal": 1.18}]}}}, "second_code": {"method": "Our DFT code repeated the stable states in r²SCAN+rVV10 as single points on VASP's structures and spins, with its own PAW files and its own energies of the elements. It then searched each for a lower electronic state, with the spin free and the atoms held. The structures, the band edges, any change in a larger supercell and any hydrogen-like estimate are taken from the first calculation, so those aren't checked.", "formation_energy_from_the_elements_in_mid_gap": {"VASP_eV": 1.03, "dft_eV": 1.05, "difference_as_percent": 1.4}, "search_by_charge": {"−1": "It found no state more than 0.05 eV lower."}}}, "HSE06": {"method": {"name": "HSE06 supercell at one k-point, with the atoms relaxed from where r²SCAN+rVV10 left them after a search in PBEsol, and corrected for its size, with r²SCAN+rVV10's changes of energy in a larger supercell of 114 atoms at four k-points", "program": "Our DFT code, after the semilocal runs in VASP 6.6.1, with our own scripts for the search, the relaxations and the size correction", "known_error": "As it's run here, 22 levels of single acceptors were 0.12 eV from measured ones on average, or 29% of their mean depth. It gave no value for 2 more, which may be the harder ones. The tests of the method as it's run here weren't blind: the calculation, and our rules for which values count, were refined after results on those cases had been seen, though nothing was fitted to them."}, "values": {"host_band_gap_eV": 1.51, "stable_charges": [0, -1], "transition_levels": [{"charges": "0/-1", "above_valence_band_eV": 0.1, "below_conduction_band_eV": 1.42, "doubt": "Its hole may be widely spread, which in so small a cell makes it too deep"}]}}, "DD-RSH-CAM": {"method": {"name": "DD-RSH-CAM supercell at one k-point, with the atoms relaxed from where r²SCAN+rVV10 left them after a search in PBEsol, and corrected for its size, with r²SCAN+rVV10's changes of energy in a larger supercell of 114 atoms at four k-points", "program": "Our DFT code, after the semilocal runs in VASP 6.6.1, with our own scripts for the search, the relaxations and the size correction", "known_error": "As it's run here, 20 levels of single acceptors were 0.53 eV from measured ones on average, or 122% of their mean depth, and mostly too deep. We count that as a miss. It gave no value for 4 more, which may be the harder ones. The tests of the method as it's run here weren't blind: the calculation, and our rules for which values count, were refined after results on those cases had been seen, though nothing was fitted to them."}, "values": {"host_band_gap_eV": 1.51, "stable_charges": [0, -1], "transition_levels": [{"charges": "0/-1", "above_valence_band_eV": 0.14, "below_conduction_band_eV": 1.37, "doubt": "Its hole may be widely spread, which in so small a cell makes it too deep"}]}}}, "agreement": "The functionals r²SCAN+rVV10, HSE06 and DD-RSH-CAM agree that this defect can turn negative (an acceptor level), and that it is stable at a charge of 0 and −1. A level counts here however deep it is, and needn't dope the crystal. The one level that can be compared is (0/−1): r²SCAN+rVV10, HSE06 and DD-RSH-CAM put it 6%, 7% and 9% of the way up their gaps, and differ by 3% of the gap. In r²SCAN+rVV10 it is taken as shallow, with a hydrogen-like model's depth. These results aren't independent: the hybrids start from r²SCAN+rVV10's structures and spins, or from each other's, and try no other charge, and r²SCAN+rVV10 takes HSE06's band edges.", "formation_energy_from_the_elements_in_mid_gap": {"about": "The guest comes from its element at 0 K, and any atom that it replaces returns to its own, so no compound limits their chemical potentials. The Fermi level is in the middle of HSE06's gap, and each method has its own lowest charge there. The elements have r²SCAN's structures and magnetic orders in each method, but for weak moments and moves worth under 0.05 eV, and any change that r²SCAN found in a larger supercell is added in each. Unless it's noted otherwise, the r²SCAN and rev-vdW-DF2 values are VASP's, shifted by our DFT code's difference from it on single points in r²SCAN. The HSE06 value comes from the same code and supercells as its levels, with no dispersion forces. The rev-vdW-DF2 value comes from single points in VASP on r²SCAN's structures and spins, at each charge within 0.5 eV of the lowest in r²SCAN. HSE06's and rev-vdW-DF2's formation energies haven't been checked against measurements.", "r²SCAN+rVV10": {"program": "VASP, shifted towards our DFT code", "charge": -1, "energy_eV": 1.05}, "HSE06": {"program": "our DFT code", "charge": -1, "energy_eV": 1.0, "by_charge_with_fermi_level_at_valence_band_top_eV": {"0": 1.66, "−1": 1.76}}, "rev-vdW-DF2": {"program": "VASP, shifted towards our DFT code", "charge": -1, "energy_eV": 1.01}, "agreement": {"on_the_sign": "they agree", "spread_eV": 0.05, "spread_as_percent_of_the_mean_size": 5}}, "explaining_quantities": {"about": "These are for the first supercell, and the charges that came out stable, except those whose energy is only an estimate. Each functional relaxes from the last one's structure, and stops once it's predicted to gain under 8 meV more (16 in r²SCAN, after its first step), so distances may be a few hundredths of an Å off its own minimum, or still the last one's. One k-point can split bonds that should be equal, by as much as 6% for a soft centre in a narrow gap, and so a splitting of that size doesn't show a real distortion. A guest's move off its site may be false too. Orbitals are Kohn–Sham ones at the supercell's one k-point, which misses the band edges, and count from that functional's own valence-band top with no correction for the cell's charge, so they aren't transition levels. The nearest atoms needn't all be bonded.", "host_band_edges_on_r²SCAN+rVV10's_structure_with_the_mean_potentials_aligned": {"r²SCAN+rVV10": {"valence_band_top_eV": 0.0, "conduction_band_bottom_eV": 1.12}, "HSE06": {"valence_band_top_eV": -0.2, "conduction_band_bottom_eV": 1.3}}, "host_static_permittivity_in_r²SCAN_principal_values": [6.3, 14.6, 14.6], "r²SCAN+rVV10": {"moments_and_shares": "within VASP's atomic spheres", "nearest_atoms_of_the_replaced_atom_Å": {"W": [2.52, 2.53, 2.53]}, "by_charge": {"-1": {"no_atom_moved_in_this_functional": true, "nearest_atoms_Å": {"W": [2.54, 2.56, 2.56]}, "guest_off_its_site_Å": 0.06, "largest_move_of_a_host_atom_Å": 0.02, "the_cell's_moment_μB": 0, "highest_filled_orbital": {"eV": 0.03, "percent_on_the_guest": 5}, "lowest_empty_orbital": {"eV": 1.54, "percent_on_the_guest": 0}}}}, "HSE06": {"moments_and_shares": "Hirshfeld's and Voronoi's, in our DFT code", "nearest_atoms_of_the_replaced_atom_Å": {"W": [2.52, 2.52, 2.52]}, "by_charge": {"0": {"no_atom_moved_in_this_functional": true, "nearest_atoms_Å": {"W": [2.51, 2.53, 2.53]}, "guest_off_its_site_Å": 0.04, "largest_move_of_a_host_atom_Å": 0.03, "the_cell's_moment_μB": 1, "moment_on_the_guest_μB": 0.09, "highest_filled_orbital": {"eV": -0.21, "percent_on_the_guest": 6}, "lowest_empty_orbital": {"eV": 0.21, "percent_on_the_guest": 9}}, "-1": {"no_atom_moved_in_this_functional": true, "nearest_atoms_Å": {"W": [2.54, 2.55, 2.55]}, "guest_off_its_site_Å": 0.06, "largest_move_of_a_host_atom_Å": 0.02, "the_cell's_moment_μB": 0, "highest_filled_orbital": {"eV": 0.01, "percent_on_the_guest": 7}, "lowest_empty_orbital": {"eV": 1.95, "percent_on_the_guest": 0}}}}, "DD-RSH-CAM": {"moments_and_shares": "Hirshfeld's and Voronoi's, in our DFT code", "nearest_atoms_of_the_replaced_atom_Å": {"W": [2.52, 2.52, 2.52]}, "by_charge": {"0": {"nearest_atoms_Å": {"W": [2.52, 2.53, 2.54]}, "guest_off_its_site_Å": 0.05, "largest_move_of_a_host_atom_Å": 0.03, "the_cell's_moment_μB": 1, "moment_on_the_guest_μB": 0.09, "highest_filled_orbital": {"eV": -0.19, "percent_on_the_guest": 6}, "lowest_empty_orbital": {"eV": 0.29, "percent_on_the_guest": 9}}, "-1": {"no_atom_moved_in_this_functional": true, "nearest_atoms_Å": {"W": [2.54, 2.55, 2.55]}, "guest_off_its_site_Å": 0.06, "largest_move_of_a_host_atom_Å": 0.02, "the_cell's_moment_μB": 0, "highest_filled_orbital": {"eV": 0.02, "percent_on_the_guest": 8}, "lowest_empty_orbital": {"eV": 1.96, "percent_on_the_guest": 0}}}}}, "structure": {"host": {"relaxed_in": "r²SCAN+rVV10", "relaxed_by": "our DFT code", "cell": {"a": 3.3, "c": 13.151}, "sites": [["W", "2c", "1/3", "2/3", 0.25], ["Se", "4f", "1/3", "2/3", 0.6234]], "starting_structure": "a measured one from the Crystallography Open Database"}, "defect_in_r²SCAN+rVV10": {"supercell_vectors_Å": [[9.9, 0.0, 0.0], [4.95, 8.574, 0.0], [0.0, 0.0, 13.151]], "the_16_nearest_atoms_from_the_guest_by_charge_Å": {"-1": [["W", -1.63, -0.94, 1.72], ["W", 1.64, -0.94, 1.72], ["W", 0.01, 1.9, 1.72], ["Se", 3.29, 0.0, 0.06], ["Se", 1.64, 2.85, 0.06], ["Se", -3.29, 0.0, 0.06], ["Se", -1.65, -2.85, 0.06], ["Se", -1.65, 2.85, 0.06], ["Se", 1.64, -2.85, 0.06], ["Se", 0.0, 0.0, 3.38], ["Se", -1.64, -0.95, -3.18], ["Se", 0.01, 1.91, -3.19], ["Se", 1.65, -0.95, -3.19], ["W", 0.0, -3.81, 1.72], ["W", -3.3, 1.91, 1.71], ["W", 3.31, 1.91, 1.71]]}}}, "notes": {"on all the methods": ["Charges from +1 to −1 were calculated, in a supercell of 54 atoms whose images lie 9.9 Å apart. There, at one mean-value k-point, away from Γ, VASP relaxed 22 defect structures with PBEsol, and then, with r²SCAN+rVV10, the best at each charge that the defect held. A relaxation stops, often at its first step in the second functional, once it is predicted to gain under 4 meV more in the first or 8 meV in the second (16 after its first step), and that gain is counted. One that runs out of steps may have up to 50 meV left. The size correction (after Kumagai and Oba) uses a static permittivity of 6.4 to 14.6 by axis. That correction takes the crystal as uniform, and served for the search's comparisons of sites, structures and spins in PBEsol and r²SCAN+rVV10, and for relaxation energies. For the formation energies and levels it was then replaced, in each functional and supercell, by a like correction for a Gaussian charge in a stack of dielectric slabs, one for each layer, with 0.7 Å of vacuum between them and the same overall permittivities. That includes a dipole across the nearest gap between layers, whose size was matched to the far atoms' potentials. None of the tests against measurements used the slabs. Of the structures in PBEsol, 12 began from random distortions, at charges of +1, 0 and −1. Where PBEsol left other forms near the best there, the lowest few were relaxed in r²SCAN+rVV10 too. That stage found no clearly lower state that is counted.", "Each layer's mean position in its plane was held, since in a supercell one defect can make whole layers slide, as it couldn't in a large crystal.", "Only the nearest neighbours are listed, so longer bonds may be left out.", "Every value leaves out spin–orbit coupling, which in r²SCAN+rVV10 narrows the host's gap by 0.08 eV (7%).", "The host was relaxed with its symmetry kept. On a coarser k-mesh that both codes took, VASP's gap with the supercell's PAW files differs from our DFT code's in HSE06 by +0.019 eV (+1.3%), and in DD-RSH-CAM by +0.040 eV (+2.7%).", "DD-RSH-CAM's share of exact exchange comes from the electronic permittivity in r²SCAN, and wasn't made self-consistent. Fitted to the screening in the random-phase approximation on r²SCAN's bands, its inverse range is 1.36 Å⁻¹.", "The search can still miss a lower structure. In 91 settled defects of a random sample, twelve further random starting structures at each charge that they held lowered the least energy at some Fermi level by over 0.1 eV in 11, in r²SCAN's first supercell. The median of those falls was 0.4 eV (17% of the gap), and the largest 1.9 eV. Counting unstable charges too, 27 of 424 states fell by over 0.1 eV. This record's values include no such further random structures.", "To scale any error here, 0.1 eV is 6.7% of this crystal's gap in HSE06. The tests and other runs of ours that the methods' notes cite mostly used earlier builds of the programs."], "on r²SCAN+rVV10": ["Aligned by the mean electrostatic potential, HSE06's valence-band top lies 0.20 eV below r²SCAN+rVV10's, and its conduction-band bottom 0.18 eV above r²SCAN+rVV10's, whose gap is 1.12 eV with the supercell's settings. Unless it is said below, a deep level stays put while those edges move, so its depth changes by that edge's shift.", "With r²SCAN+rVV10, VASP also relaxed the states that are stable or nearly so in a larger supercell, of 114 atoms whose images lie 14.4 Å apart, and corrected them likewise. That changed their energies by −0.03 eV at +1, +0.01 eV at 0 and +0.01 eV at −1. In that cell they and the perfect crystal were last relaxed with four k-points in place of one, which by itself changed their energies by up to 0.01 eV, except that a state with a trapped or a widely spread carrier kept one, and takes that change from a state without it. The results include those changes, while the structures are the first cell's. Any other charge takes the change of the nearest one that was repeated. Counting from the valence-band top, the first cell alone gave (0/−1) shallow, about 0.093 eV from the valence-band top by a hydrogen-like model.", "The level (0/−1) is shallow: no deeper state of its hole was found by a search that began in PBEsol, and a hydrogen-like model with a calculated band mass of 0.84 free-electron masses binds it by roughly 0.093 eV.", "At a charge of −1, it has 3 W at 2.55 Å, where Se had 3 W at 2.53 Å.", "With the Fermi level at the valence-band top, the formation energy is 1.25 eV at a charge of +1. By these runs that charge is never stable, and in a larger cell the defect may not keep it.", "With the Fermi level less than 0.48 eV below the conduction-band bottom its energy is below zero, so it would form until it had pushed the Fermi level back.", "The chemical potentials rest on energies at 0 K in r²SCAN+rVV10, by our DFT code, of the elements, the host and any competing phases, each relaxed within its symmetry and searched for lower magnetic states in small cells. Those phases were picked from lists of known and predicted crystals by earlier calculations and learned potentials' estimates, so one may have been missed. Unmeasured cells that seem to be only the host with a little of the guest weren't counted."], "on HSE06": ["Our DFT code then relaxed the perfect cell and three of the defect's structures in HSE06, on the same lattice but without dispersion forces. The perfect cell's atoms moved by up to 0.01 Å, which gained 0.03 eV, and the defect's structures were given the same moves beforehand. The valence-band top and the gap of 1.51 eV are HSE06's by our DFT code for the crystal's own cell, whose atoms were relaxed likewise, but on a k-mesh and with its symmetry kept. That widened the gap by 0.01 eV.", "A carrier is widely spread in the hybrid. In so small a cell such a hole's exchange with itself and the size correction tend to make its level too deep, and it may really be shallow.", "At each structure's end our DFT code searched for a lower electronic state, with the net spin free. The atoms were held in that search, so it can miss a state that is lower only once they have moved. For the states that count it found none more than 0.03 eV lower.", "With r²SCAN+rVV10, VASP also relaxed the states that are stable or nearly so in a larger supercell, of 114 atoms whose images lie 14.4 Å apart, and corrected them likewise. That changed their energies by −0.03 eV at +1, +0.01 eV at 0 and +0.01 eV at −1. In that cell they and the perfect crystal were last relaxed with four k-points in place of one, which by itself changed their energies by up to 0.01 eV, except that a state with a trapped or a widely spread carrier kept one, and takes that change from a state without it. HSE06 wasn't run in that cell, and its energies at those charges are given the same changes. Any other charge takes the change of the nearest one that was repeated.", "As the Fermi level rises through the gap, the defect's charge goes from 0 to −1. (0/−1) lies 0.10 eV above the valence-band top and 1.42 eV below the conduction-band bottom. No positive state was found to be stable in the gap (though the crossing (+1/0) lies only 0.16 eV inside the valence band).", "Counting from the valence-band top, the study from r²SCAN+rVV10's energies, in HSE06's gap of 1.50 eV on r²SCAN's structure, has (0/−1) shallow, about 0.093 eV from the valence-band top by a hydrogen-like model.", "At a charge of −1, it has 3 W at 2.55 Å, where Se had 3 W at 2.52 Å. At a charge of 0, with one unpaired electron, it has 3 W at 2.52 Å, where Se had 3 W at 2.52 Å.", "The defect's own relaxation in HSE06 gained 0.01 eV at +1, 0.00 eV at 0 and 0.00 eV at −1. At a charge of 0 a carrier has a wide orbital, which in so small a cell gains up to 0.12 eV too much by exchange with itself, so it may be bound that much less."], "on DD-RSH-CAM": ["Our DFT code then relaxed the perfect cell and three of the defect's structures in DD-RSH-CAM, on the same lattice but without dispersion forces. The perfect cell's atoms moved by up to 0.01 Å, which gained 0.02 eV, and the defect's structures were given the same moves beforehand. The valence-band top and the gap of 1.51 eV are DD-RSH-CAM's by our DFT code for the crystal's own cell, whose atoms were relaxed likewise, but on a k-mesh and with its symmetry kept. That widened the gap by 0.01 eV. DD-RSH-CAM's share of exact exchange falls from 100% at short range to 8% at long range, which is the inverse of the crystal's electronic permittivity, and is half way between at 0.4 Å. Where a band edge is made of d levels whose shell isn't full, DD-RSH-CAM's gap can be far too wide: by 1 to 3 eV in the monoxides from MnO to NiO (Liu et al., 2020, J. Phys.: Condens. Matter 32, 015502). In our tests it is 0.7 eV too wide in TiO₂, whose shell is empty, and in LiCoO₂, whose cobalt has no moment, it is 6.5 eV where HSE06 gives 4.2.", "A carrier is widely spread in the hybrid. In so small a cell such a hole's exchange with itself and the size correction tend to make its level too deep, and it may really be shallow.", "At each structure's end our DFT code searched for a lower electronic state, with the net spin free. The atoms were held in that search, so it can miss a state that is lower only once they have moved. For the states that count it found none more than 0.03 eV lower.", "With r²SCAN+rVV10, VASP also relaxed the states that are stable or nearly so in a larger supercell, of 114 atoms whose images lie 14.4 Å apart, and corrected them likewise. That changed their energies by −0.03 eV at +1, +0.01 eV at 0 and +0.01 eV at −1. In that cell they and the perfect crystal were last relaxed with four k-points in place of one, which by itself changed their energies by up to 0.01 eV, except that a state with a trapped or a widely spread carrier kept one, and takes that change from a state without it. DD-RSH-CAM wasn't run in that cell, and its energies at those charges are given the same changes. Any other charge takes the change of the nearest one that was repeated.", "As the Fermi level rises through the gap, the defect's charge goes from 0 to −1. (0/−1) lies 0.14 eV above the valence-band top and 1.37 eV below the conduction-band bottom. No positive state was found to be stable in the gap (though the crossing (+1/0) lies only 0.10 eV inside the valence band).", "Counting from the valence-band top, the study from r²SCAN+rVV10's energies, in HSE06's gap of 1.5 eV, has (0/−1) shallow, about 0.093 eV from the valence-band top by a hydrogen-like model.", "At a charge of −1, it has 3 W at 2.55 Å, where Se had 3 W at 2.52 Å. At a charge of 0, with one unpaired electron, it has 3 W at 2.53 Å, where Se had 3 W at 2.52 Å.", "The defect's own relaxation in DD-RSH-CAM gained 0.01 eV at +1, 0.00 eV at 0 and 0.00 eV at −1. At a charge of 0 a carrier has a wide orbital, which in so small a cell gains up to 0.15 eV too much by exchange with itself, so it may be bound that much less."]}, "run_times": ["HSE06 single point, with a search for lower states, in our DFT code (54 atoms): 301 s on 8 vCPUs (AMD EPYC).", "HSE06 relaxation, with a search for lower states, in our DFT code (54 atoms): 198 s on 8 vCPUs (AMD EPYC).", "HSE06 band edges of the host in our DFT code (6 atoms): 7 s on 16 vCPUs (AMD EPYC).", "HSE06 relaxation of the host's own cell in our DFT code (6 atoms): 26 s on 8 vCPUs (Intel Xeon).", "HSE06 band edges of the host in our DFT code (6 atoms): 41 s on 8 vCPUs (Intel Xeon).", "HSE06 relaxation, with a search for lower states, in our DFT code, 3 runs (54 atoms): 14 to 23 s each on one H200.", "DD-RSH-CAM single point, with a search for lower states, in our DFT code (54 atoms): 548 s on 8 vCPUs (AMD EPYC).", "DD-RSH-CAM relaxation, with a search for lower states, in our DFT code (54 atoms): 205 s on 8 vCPUs (AMD EPYC).", "DD-RSH-CAM band edges of the host in our DFT code (6 atoms): 7 s on 16 vCPUs (AMD EPYC).", "DD-RSH-CAM relaxation of the host's own cell in our DFT code (6 atoms): 17 s on 8 vCPUs (Intel Xeon).", "DD-RSH-CAM band edges of the host in our DFT code (6 atoms): 17 s on 8 vCPUs (AMD EPYC).", "DD-RSH-CAM relaxation, with a search for lower states, in our DFT code, 3 runs (54 atoms): 22 to 48 s each on one H200.", "HSE06 single point of a reference in our DFT code, 2 runs (2 to 3 atoms): 25 to 73 s each on 8 vCPUs (Intel Xeon).", "r²SCAN+rVV10 single point, with a search for lower states, in our DFT code, 2 runs (54 atoms): 150 to 182 s each on 8 vCPUs (AMD EPYC, Intel Xeon).", "r²SCAN+rVV10 single point of a reference in our DFT code, 2 runs (2 to 3 atoms): 3 to 7 s each on 8 vCPUs (AMD EPYC, Intel Xeon)."]}